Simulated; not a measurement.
{"what": "The least recoil energy that knocks TiO off a surface, as in sputtering and in the ion step of plasma atomic layer etching", "surface": "bare TiN(100), then modified (N replaced by O: 6 in the cell, or 8.4 per nm²)", "kick": "It's given to the group TiO, led by its Ti, with ligands that it shared with its neighbours, along the outward normal. All its atoms get the same velocity, whereas a real collision usually hits one. Of a recoil of the Ti alone, only 75% would be the motion of the group as a whole, so its threshold could be quite different.", "series": "Other records change the material, its ending, the modifier, its coverage, the kicked atoms or the angle.", "method": "Born–Oppenheimer molecular dynamics in plane-wave PAW DFT, with r²SCAN in VASP, a cutoff of 400 eV and no dipole correction. It has a shifted 2×2 mesh, Gaussian smearing of 0.2 eV, whose free energy it follows, and the PAW files N, O and Ti_pv.", "search": "The kicked atoms are given one common velocity, and the rest start still, at 0 K. Velocity Verlet moves them on VASP's forces, with no thermostat and a time step that keeps each move under about 0.1 Å. As bonds stretch, the electrons are solved again from spin-polarised starts, and a lower state is taken. A trial near the threshold then goes back to about where that state became the lower. The energy that it still gains is added to the outward motion of the kicked atoms and their ligands. A trial ends once the leading atom has turned back, or has come clear, with whatever it carries, by 2.5 Å more than the covalent radii's sum and at least 4 Å, or by 0.8 Å less once it's over the whole slab and pulled by under 0.2 eV/Å. One that does neither in 1.6 ps or 700 steps, or that nears the slab's next image, counts as not leaving. One that is clear counts as leaving if it has energy to spare. That is its kinetic energy along the normal, less the binding that remains and the numerical drift of the total energy, of which a hot molecule, or one with atoms that weren't kicked, is charged only its rise's share. The binding comes from the slab and the fragment calculated apart, each neutral and as it stands. Kicks are tried until one that takes it off and one that doesn't lie within 6%. That assumes that a stronger kick never does less, which can fail where the atom runs into others or can take them with it. Where that seemed likely, a weaker kick was tried too.", "limits": "This is one site and one direction, and counts only the first flight. What leaves is taken to be neutral, and the electrons stay in their lowest state that was found. Their total spin is free to change, which a real flight may be too quick for, and would then cost more. There are no vibrations, which would spread the threshold, and no spin–orbit coupling, which would lower it for a heavy open-shell atom. It isn't the ion energy at which sputtering begins, since an ion passes on only part of its energy, and that has to be turned outwards.", "check_against_measurements": "Three thresholds in r²SCAN were checked against electron-beam damage. A threshold's largest part is the energy to free an atom, which was checked by 24 elements' cohesive energies, without zero-point or spin–orbit terms. In r²SCAN those are a mean of 0.36 eV (6%) off, and the differences between elements 0.51 eV (25%), of which 94% have the right sign. The three thresholds meet the marks that were set beforehand, and those differences miss theirs, of 20%. Neither check has a surface of this sort, so it's unchecked.", "slab": "Ti₃₂N₂₆O₆, over 71 Å². The slab was cut from the bulk crystal, with 4 atomic layers. The lowest 2 are held at the bulk's places. The modified layer is the lowest, in r²SCAN+rVV10 in our DFT code, of those that learned potentials proposed after 9,242 trial structures. A plasma leaves a layer that is less ordered, and often thicker. Its lattice is r²SCAN+rVV10's, from our DFT code. Its free atoms were relaxed in r²SCAN in VASP, to a largest force of 0.04 eV/Å.", "threshold_in_r²SCAN": {"eV": 10.0, "between_eV": [9.779, 10.32], "found": "as the middle of those two kicks, to within 2.7%", "the_Ti_leaves_just_above_it_as": "TiO", "ratio_to_the_frozen_removal_energy": 0.93}, "the_kicked_atoms": {"about": "In r²SCAN, before the kick. Bonds are judged by distance, up to 1.25 times the covalent radii's sum, but none is counted between a compound's cations, and only one for an H on a non-metal. Bader's charges scatter by about 0.1 e between like atoms.", "kicked_mass_Da": 63.9, "depth_of_the_Ti_under_the_highest_atom_Å": 0.36, "bonds_to_the_rest_Å": {"Ti–N": [2.01, 2.02], "Ti–O": [2.12, 2.24], "O–Ti": [2.12, 2.12, 2.12, 2.23]}, "bonds_within_the_group_Å": {"Ti–O": [2.12]}, "Bader_charges_e": {"the_kicked_Ti": 1.64, "the_whole_group": 0.21, "mean_of_the_atoms_that_hold_it": {"N": -1.81, "O": -1.44, "Ti": 1.66}}}, "frozen_removal_energy": {"about": "The energy to take the kicked atoms far away with every atom frozen, theirs and the slab's, as single points on the r²SCAN structure. The slab and the free atoms are each neutral, and each the lowest that a few starting spins led to. The other methods start from r²SCAN's electronic states, and only rVV10 has long-range dispersion. Nothing relaxes, so it's more than a desorption energy.", "eV": {"r²SCAN": 10.75, "r²SCAN+rVV10": 11.17, "PBEsol": 11.63, "RPBE": 9.19}, "the_methods": "agree that it costs energy", "spread_eV": 2.44, "spread_%_of_r²SCAN's": 22.7, "moments_in_r²SCAN_μB": {"free TiO": 2, "the slab that is left": 0.0}}, "trials_in_r²SCAN": [{"kick_eV": 9.779, "outcome": "the Ti turned back", "after_fs": 205, "steps_calculated": 84, "highest_rise_of_the_group's_centre_Å": 3.39, "drift_of_the_total_energy_%_of_the_kick": -1.5}, {"kick_eV": 10.32, "outcome": "TiO leaves", "after_fs": 197, "steps_calculated": 82, "highest_rise_of_the_group's_centre_Å": 4.51, "kinetic_energy_along_the_normal_eV": 0.31, "binding_that_remains_eV": 0.17, "spare_eV": 0.13, "gained_by_changes_of_spin_state_eV": 0.03, "drift_of_the_total_energy_%_of_the_kick": 0.1}, {"kick_eV": 12.25, "outcome": "TiO leaves", "after_fs": 115, "steps_calculated": 58, "highest_rise_of_the_group's_centre_Å": 4.49, "kinetic_energy_along_the_normal_eV": 2.69, "binding_that_remains_eV": 0.12, "spare_eV": 2.57, "gained_by_changes_of_spin_state_eV": 0.03, "drift_of_the_total_energy_%_of_the_kick": 0.0}, {"kick_eV": 15.35, "outcome": "TiO leaves", "after_fs": 87, "steps_calculated": 52, "highest_rise_of_the_group's_centre_Å": 4.43, "kinetic_energy_along_the_normal_eV": 6.01, "binding_that_remains_eV": 0.17, "spare_eV": 5.81, "gained_by_changes_of_spin_state_eV": 0.19, "drift_of_the_total_energy_%_of_the_kick": 0.2}], "the_slowest_flight_that_left": {"about": "In r²SCAN, after the kick of 10.32 eV. The rise, the kinetic energy and the pull are along the normal, for the centre of mass of the kicked atoms with any ligands that hung on them, less any that have broken away. Their moment is that within the PAW spheres, which hold only part of it.", "columns": ["fs", "rise_Å", "kinetic_energy_eV", "the_cell's_potential_energy_eV", "pull_back_eV_per_Å", "moment_μB"], "rows": [[9.54, 0.52, 9.1, 1.2, 3.1, 0.83], [20.12, 1.05, 7.31, 2.8, 3.65, 1.2], [31.69, 1.55, 5.38, 4.14, 3.95, 1.34], [44.69, 2.03, 3.72, 5.48, 2.82, 1.19], [62.43, 2.57, 2.42, 6.83, 2.39, 1.34], [82.05, 3.03, 1.35, 7.77, 1.95, 1.6], [110.12, 3.51, 0.76, 7.93, 0.95, 1.08], [149.42, 4.02, 0.43, 8.22, 0.41, 1.05], [197.08, 4.51, 0.31, 7.87, 0.18, 1.16]], "hardest_pull_eV_per_Å": 3.95, "at_a_rise_of_Å": 1.55, "as_TiO_comes_clear": {"angle_from_the_normal_deg": 46, "kinetic_energy_of_its_sideways_motion_eV": 0.34, "kinetic_energy_of_its_rotation_and_vibration_eV": 0.63, "kinetic_energy_of_the_slab_eV": 1.19, "largest_move_of_an_atom_of_the_slab_Å": 0.25}}, "tests_of_the_method": {"The frozen removal energy in r²SCAN on a shifted 4×4 mesh": {"eV": 10.8, "difference_eV": 0.05, "difference_%": 0.4}}, "structure": {"about": "In Å, with atoms counted from 0.", "cell": [[8.449, 0.0, 0.0], [0.0, 8.449, 0.0], [0.0, 0.0, 20.6]], "symbols": ["Ti", "Ti", "Ti", "Ti", "Ti", "Ti", "Ti", "Ti", "N", "N", "N", "N", "N", "N", "N", "N", "Ti", "Ti", "Ti", "Ti", "Ti", "Ti", "Ti", "Ti", "N", "N", "N", "N", "N", "N", "N", "N", "Ti", "Ti", "Ti", "Ti", "N", "N", "N", "N", "Ti", "Ti", "Ti", "Ti", "O", "O", "N", "O", "Ti", "Ti", "Ti", "Ti", "N", "N", "N", "N", "Ti", "Ti", "Ti", "Ti", "O", "O", "N", "O"], "positions": [[2.112, 4.224, 2.0], [4.224, 6.336, 2.0], [2.112, 0.0, 2.0], [4.224, 2.112, 2.0], [6.336, 4.224, 2.0], [0.0, 6.336, 2.0], [6.336, 0.0, 2.0], [0.0, 2.112, 2.0], [4.224, 4.224, 2.0], [6.336, 6.336, 2.0], [4.224, 0.0, 2.0], [6.336, 2.112, 2.0], [0.0, 4.224, 2.0], [2.112, 6.336, 2.0], [0.0, 0.0, 2.0], [2.112, 2.112, 2.0], [4.224, 4.224, 4.112], [6.336, 6.336, 4.112], [4.224, 0.0, 4.112], [6.336, 2.112, 4.112], [0.0, 4.224, 4.112], [2.112, 6.336, 4.112], [0.0, 0.0, 4.112], [2.112, 2.112, 4.112], [6.336, 4.224, 4.112], [0.0, 6.336, 4.112], [6.336, 0.0, 4.112], [0.0, 2.112, 4.112], [2.112, 4.224, 4.112], [4.224, 6.336, 4.112], [2.112, 0.0, 4.112], [4.224, 2.112, 4.112], [6.337, 4.224, 6.366], [0.0, 6.336, 6.217], [6.336, 0.0, 6.148], [0.0, 2.112, 6.217], [0.017, 4.224, 6.263], [2.112, 6.321, 6.262], [-0.017, 0.0, 6.263], [2.112, 2.128, 6.262], [-0.127, 4.224, 8.266], [2.112, 6.465, 8.265], [0.127, 0.0, 8.266], [2.112, 1.983, 8.266], [4.224, 2.112, 8.45], [2.112, 4.224, 8.381], [2.112, 0.0, 8.631], [4.224, 6.336, 8.45], [10.561, 0.0, 6.366], [4.224, 2.112, 6.217], [10.561, -4.224, 6.148], [4.224, -2.112, 6.217], [4.241, 0.0, 6.263], [6.336, 2.096, 6.262], [4.208, -4.224, 6.263], [6.336, -2.097, 6.262], [4.097, 0.0, 8.266], [6.337, 2.24, 8.265], [4.352, -4.225, 8.266], [6.336, -2.241, 8.266], [8.449, -2.112, 8.45], [6.337, 0.0, 8.381], [6.337, -4.225, 8.631], [8.449, 2.112, 8.45]], "held_atoms": [0, 1, 2, 3, 4, 5, 6, 7, 8, 9, 10, 11, 12, 13, 14, 15, 16, 17, 18, 19, 20, 21, 22, 23, 24, 25, 26, 27, 28, 29, 30, 31], "kicked_atoms": [40, 60], "direction_of_the_kick": [0, 0, 1], "moves_of_over_0.2_Å_by_the_end_of_the_trial_at_10.32_eV": {"Ti 40": [-0.75, 1.87, 4.82], "O 60": [-0.92, -1.6, 3.58], "O 63": [0.06, -0.18, -0.17]}}, "run_times": ["r²SCAN relaxation in VASP (64 atoms): 775 s on 32 vCPUs (AMD EPYC).", "single point in VASP (r²SCAN), 7 runs (62 to 64 atoms): 137 to 1,624 s each on 32 vCPUs (AMD EPYC, Intel Xeon).", "single points of a free atom or molecule in VASP, in several spin states (r²SCAN), 4 runs (2 atoms): 164 to 464 s each on 16 vCPUs (AMD EPYC, Intel Xeon).", "a leg of a r²SCAN trajectory in VASP, 15 runs (64 atoms): 819 to 6,462 s each on 32 vCPUs (AMD EPYC, Intel Xeon).", "single points in VASP (r²SCAN, r²SCAN+rVV10, PBEsol, RPBE), 2 runs (62 to 64 atoms): 213 to 222 s each on 32 vCPUs (AMD EPYC).", "single points of a free atom or molecule in VASP, in several spin states (r²SCAN, r²SCAN+rVV10, PBEsol, RPBE) (2 atoms): 673 s on 16 vCPUs (Intel Xeon).", "r²SCAN single point in VASP, with Bader's charges by critic2 (64 atoms): 152 s on 32 vCPUs (AMD EPYC)."]}